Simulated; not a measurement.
{"formula": "Na2NiNpO6", "space_group": "I4/mmm", "property": "magnetic ordering temperature, exchange couplings and magnons", "method": {"name": "r²SCAN+U (U = 2.4 eV on Ni and 1 eV on Np) fit to collinear orders' energies, with a classical Monte Carlo", "program": "The DFT code and UppASD 6.0.2", "known_error": "On oxides and fluorides with a U it was mostly too low, and came within a quarter of the measured ordering temperature for 7 of 9 in our first test but only 1 of 11 in a second, where it gave 0.1 to 2 times the measured one, and it was far too high for a ferromagnetic iodide."}, "notes": ["These values belong to the calculated collinear order, which may well not be the real one, and another order would have others.", "The couplings are from the energies of collinear orders, with the relaxed crystal held. 13 runs were made, in cells of up to 40 atoms. The k-meshes have 36 to 72 points.", "The model leaves out anisotropy, which can hold a collinear order against a small gain.", "The Curie–Weiss temperature is much rougher than an ordering temperature, and can have the wrong sign where couplings compete.", "A coupling's neighbours are the number of such pairs that an atom of its first site has, on average.", "With the same couplings, quantum spins S would have mean-field and Curie–Weiss temperatures (S + 1)/S times as large as these classical ones.", "With a U the couplings and magnons may still be too strong. Classical spins order too low, which can hide that in the temperature.", "The values leave out spin–orbit coupling.", "The remaining notes are on the crystal's structure and ground state.", "In our tests on oxides, the gap in r²SCAN with a U missed measured ones by 0.5 eV on average, and was about as often too wide as too narrow.", "With spin–orbit coupling a gap in r²SCAN+U is usually too narrow, so it needn't be nearer the real one than the gap without.", "r²SCAN+U can choose the wrong magnetic order, or give one to a crystal that really has none.", "With a U, an order of the d orbitals can distort a crystal far more than it really does."], "caution": "Some of these results are doubtful; see the notes after them.", "structure": {"cell": {"a": 5.509, "c": 8.021}, "sites": [["Na", "4d", 0, 0.5, 0.25], ["Ni", "2a", 0, 0, 0], ["Np", "2b", 0, 0, 0.5], ["O", "4e", 0, 0, 0.2604], ["O", "8h", 0.2397, 0.2397, 0]], "relaxed_in": "r²SCAN+U (U = 2.4 eV on Ni and 1 eV on Np)", "starting_structure": "a calculated one from the Alexandria database"}, "values": {"curie_temperature_K": null, "mean_field_temperature_K": null, "curie_weiss_temperature_K": 30, "model_keeps_the_order": false, "magnon_bandwidth_meV": null, "mean_spins_with_what_they_induce_μB": {"Ni": 1.0}, "chief_couplings": [{"pair": "Ni–Ni", "distance_Å": 5.51, "neighbours": 4, "J_meV": 0.29}, {"pair": "Ni–Ni", "distance_Å": 5.59, "neighbours": 8, "J_meV": 0.13}, {"pair": "Ni–Ni", "distance_Å": 7.79, "neighbours": 4, "J_meV": -0.9}, {"pair": "Ni–Ni", "distance_Å": 8.02, "neighbours": 2, "J_meV": 4.59}]}, "ground_state": {"method": "r²SCAN+U", "program": "dft", "energy_above_hull_meV_per_atom": 153, "magnetic_order": "ferromagnetic"}, "notes_on_the_results": {"notes": ["They are fitted to E = −Σ J e·e over pairs of unit vectors, so a positive J favours parallel spins. There are 4 couplings, out to 8.0 Å, which take in those of longer bonds. The fit misses the energies by 0.03 meV per spin, where those energies span 13 meV per spin. One of the orders lies 2.5 meV per spin below the calculated order.", "All of one atom's couplings add up to: Ni +7.80 meV.", "Cooled in UppASD, the model ends in a spiral with a period of about 12 Å, 2.5 meV per spin below this order. That gain is 39.1% of the cooled state's energy. In that state the Ni–Ni pairs at 5.51 Å that are parallel in this order have a mean cosine of +0.01, and the Ni–Ni pairs at 7.79 Å that are parallel in this order have a mean cosine of −0.98.", "In a classical Monte Carlo (UppASD) the cooled state orders at 29 K, against 49 K in mean field. Since that state isn't the collinear order that was calculated, neither of its temperatures is given as a value.", "The remaining notes are on the crystal's structure and ground state.", "The crystal's relaxation began in space group Fm-3m with 10 atoms in the primitive cell, and didn't keep that symmetry."]}, "run_times": {"this_property": ["r²SCAN+U single point, 11 runs (40 atoms, spin-polarised): from 19 s to 48 s (both of those: 36 k-points) on 16 vCPUs (AMD EPYC), summing to 5.7 min.", "r²SCAN+U single point, 2 runs (20 atoms, 72 k-points, spin-polarised): 32 to 39 s each on 4 vCPUs (AMD EPYC).", "UppASD, classical Heisenberg Monte Carlo temperature scan with the model's ground state (2 spins and 18 couplings per cell, supercells of some thousands of spins): 51 s on 16 vCPUs (AMD EPYC).", "Together these used 1.8 vCPU-hours."]}}